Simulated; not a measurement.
{"material": "amorphous SiO₂/largely crystalline HfO₂ with an oxide layer of 75% Ca and 25% Sc", "family": "dipole layers between amorphous silica and largely crystalline hafnia", "design": {"dopant": "Ca", "codopant": "Sc", "share": 25}, "added_cations_1e14_per_cm2": {"Ca": 5.44, "Sc": 1.81}, "method": "Learned potentials made this structure. NEP89 quenched the two films, and PET-MAD relaxed them, and then, with every mass set to 25 u, melted the middle of the stack at 5000 K, held it at 3200 K for 4.5 ps, cooled it to 1400 K in 9 ps and then to 100 K, and relaxed it. r²SCAN at 500 eV (PAW, Γ point, dipole correction) then relaxed it for up to 12 steps, towards 0.12 eV/Å. Atoms tagged 0 stayed where the potentials put them, and those tagged 2 moved as one body. The undoped stacks' and crystalline oxides' values were calculated beforehand in the DFT code, with the same PAW files. A threshold shift is the vacuum step of a blank, which is the same stack with a layer of HfO₂, less this stack's.", "check_against_measurements": "This method missed its check: for six elements, differences between mean shifts were 0.32 V off, where 0.25 was allowed and predicting no change gives 0.44. That supports a large change's direction, and not its size. The other quantities are unchecked. No measured shift was compared for Ca. Measured with Sc alone, in other stacks: −0.05 V for a whole film of its oxide, with fixed charge taken out (Adachi et al., ECS Transactions 11(4), 157, 2007).", "limits": "There is no silicon channel, gate metal or fixed charge, and the layer was put at the interface by hand. The potentials have no explicit long-range electrostatics. PET-MAD's energies favour large dipoles more than r²SCAN's do, so it probably exaggerates differences between layers. The slab's free faces can set its gap. The melt's height is fixed by an assumed volume for each oxide, which the added thickness mostly repeats.", "note": "This is one small glass. Its step scatters from glass to glass by 0.6 to 1.2 V, depending on the layer, so only the mean of many is a prediction. A state's shares are as the DFT code divides it among the atoms, and another division would give other shares.", "zero_of_the_shifts": "The blank only adds HfO₂ to HfO₂, which should shift nothing, yet its vacuum step lies 0.26 ± 0.05 V from that of the stack with no layer, for an unknown cause. So the zero of these shifts is unsure by about that much, and those from the blank were mostly more negative than the measured ones.", "threshold_shift_of_all_cells_V": {"mean": -0.64, "standard_error": 0.078, "cells": 128, "mean_from_the_stack_with_no_layer": -0.376}, "r2SCAN": {"vacuum_step_hafnia_less_silica_eV": -1.493, "slab_gap_eV": 3.672, "highest_filled_state_shares": {"Si": 0.04, "O": 0.94, "Hf": 0.01, "Ca": 0.01, "Sc": 0.0}, "lowest_empty_state_shares": {"Si": 0.0, "O": 0.4, "Hf": 0.6, "Ca": 0.0, "Sc": 0.0}, "threshold_shift_V": -0.424, "largest_force_left_eV_per_angstrom": 0.053, "dopants": {"Ca": {"effective_coordination_number": 4.76, "oxygen_bond_angstrom": 2.346, "share_of_its_oxygens_on_Si": 0.43, "share_of_its_oxygens_on_Hf": 0.52}, "Sc": {"effective_coordination_number": 5.33, "oxygen_bond_angstrom": 2.099, "share_of_its_oxygens_on_Si": 0.33, "share_of_its_oxygens_on_Hf": 0.56}}, "Si_O_Si_bridges": 44, "oxygens_on_one_Si": 8, "O_O_bonds": 0}, "structure_from_the_learned_potentials": {"cell_angstrom": [10.5, 10.5, 29.0], "elements": "Si Si O O Si O Si O O O O O Si O O O Si O O O O Si O O Si O O O O O Si O O O O O O Si O O Si O O O Si O O O O O O Si O Si O O O Si O Si Si O Si Si Si Si Si O Si O Si O O O O Hf O Hf O O Hf O O Hf Hf Hf O Hf Hf O Hf O O O O O O O O Hf Hf O O O Hf Hf O Hf O O O O O Hf O O Hf Hf O O O Hf O O O O O Hf O O O Hf Hf O O O O Hf Hf Hf O O O O O O Ca O Ca Sc O O Ca Ca Ca O Ca Sc O O O", "tags": "11101100101010010100111100111001100011101110011100100000011110100000011022212222111112112111122221212221221222112112221111211121112221221121212111111111111111111", "positions_angstrom": [[0.547, 7.516, 11.236], [0.68, 4.498, 11.681], [9.814, 7.688, 10.09], [8.092, 8.083, 7.954], [0.13, 2.576, 9.25], [10.329, 4.675, 13.005], [3.524, 4.917, 7.98], [3.116, 3.634, 7.035], [2.774, 1.331, 10.662], [4.098, 6.416, 5.488], [6.997, 10.16, 15.298], [0.769, 2.7, 6.059], [2.401, 1.968, 12.121], [2.774, 8.664, 6.458], [2.64, 6.227, 7.621], [7.62, 1.59, 9.95], [5.498, 5.743, 6.12], [1.965, 3.541, 12.07], [1.29, 6.825, 5.532], [4.812, 10.078, 6.052], [4.265, 9.815, 10.902], [4.332, 5.541, 10.726], [7.85, 4.422, 11.381], [7.675, 8.706, 13.234], [6.309, 0.128, 6.246], [5.06, 5.32, 7.626], [7.554, 7.132, 11.259], [4.388, 4.994, 12.241], [3.441, 4.738, 9.601], [6.863, 2.955, 7.689], [2.055, 2.389, 7.015], [5.095, 1.627, 9.472], [3.701, 1.934, 13.074], [10.346, 6.828, 7.873], [1.585, 2.335, 8.573], [8.13, 5.674, 8.967], [1.151, 1.114, 12.783], [8.817, 0.873, 10.768], [9.088, 1.612, 12.21], [6.619, 6.899, 6.064], [10.174, 1.316, 13.454], [10.144, 1.148, 9.874], [10.002, 7.939, 12.43], [3.594, 10.123, 8.487], [2.75, 7.057, 6.227], [0.093, 3.739, 10.362], [5.824, 5.552, 10.128], [8.5, 9.798, 11.042], [6.418, 1.572, 5.487], [9.166, 7.465, 5.632], [8.829, 8.608, 15.721], [3.431, 10.082, 6.881], [10.021, 4.987, 6.122], [7.791, 7.989, 6.347], [2.642, 0.963, 6.517], [6.151, 4.342, 5.513], [6.517, 0.387, 7.831], [3.468, 8.496, 11.527], [3.998, 8.522, 13.05], [3.932, 0.519, 9.833], [8.296, 9.555, 14.515], [9.66, 3.036, 8.042], [7.386, 5.585, 10.464], [9.029, 7.041, 8.793], [10.364, 6.546, 6.262], [6.956, 3.012, 6.056], [6.589, 1.735, 8.716], [8.534, 3.008, 5.66], [9.867, 3.431, 6.467], [10.078, 2.466, 14.536], [8.528, 8.345, 11.818], [7.341, 9.453, 5.794], [5.965, 7.34, 23.507], [8.357, 9.089, 21.5], [3.157, 0.34, 23.454], [3.667, 3.677, 17.877], [5.636, 2.09, 21.696], [9.774, 0.336, 21.985], [5.964, 0.341, 23.507], [3.108, 9.091, 21.498], [9.975, 7.113, 16.724], [5.247, 9.009, 17.762], [2.767, 1.821, 18.26], [1.094, 2.209, 19.387], [8.902, 3.573, 18.053], [7.109, 9.089, 23.085], [2.003, 6.962, 18.721], [6.389, 2.289, 19.576], [4.523, 7.34, 21.98], [2.154, 4.052, 19.264], [1.165, 8.837, 19.361], [2.642, 9.626, 18.338], [0.284, 0.303, 19.744], [5.636, 5.589, 21.695], [3.107, 2.091, 21.498], [0.715, 0.337, 23.51], [3.107, 5.593, 21.498], [7.676, 3.579, 16.404], [8.405, 3.841, 23.459], [5.97, 5.671, 19.456], [1.86, 5.587, 23.085], [5.964, 3.841, 23.509], [0.385, 9.089, 21.697], [10.283, 7.315, 19.985], [7.11, 5.589, 23.086], [1.86, 2.088, 23.085], [6.501, 5.009, 14.018], [7.109, 2.089, 23.086], [0.715, 3.838, 23.513], [3.156, 3.84, 23.453], [5.316, 0.345, 19.783], [10.131, 3.743, 19.902], [8.357, 2.091, 21.501], [6.381, 5.184, 15.97], [5.582, 7.138, 15.619], [3.157, 7.34, 23.456], [9.773, 7.338, 21.986], [4.524, 3.841, 21.981], [7.684, 9.515, 18.238], [7.033, 7.151, 18.608], [8.004, 1.784, 18.567], [0.806, 5.588, 19.485], [0.385, 5.588, 21.698], [5.342, 2.19, 17.886], [3.976, 7.136, 10.808], [5.042, 5.335, 17.717], [0.384, 2.088, 21.7], [6.938, 8.226, 16.732], [10.101, 5.356, 17.846], [7.358, 4.158, 19.29], [0.717, 7.338, 23.51], [1.862, 9.087, 23.084], [9.773, 3.838, 21.986], [6.338, 2.093, 13.911], [8.406, 7.34, 23.46], [8.406, 0.338, 23.458], [4.944, 7.374, 19.978], [6.273, 8.939, 19.51], [4.524, 0.341, 21.982], [4.132, 0.293, 17.841], [5.635, 9.091, 21.695], [0.08, 8.747, 17.722], [8.357, 5.592, 21.5], [4.87, 3.821, 19.881], [0.909, 6.618, 15.612], [8.018, 6.386, 16.369], [9.453, 0.212, 17.71], [1.126, 6.013, 11.199], [5.716, 6.959, 13.191], [6.184, 1.933, 15.899], [4.532, 0.632, 15.941], [9.568, 10.434, 14.087], [3.073, 6.813, 16.734], [4.884, 0.085, 13.763], [0.914, 4.331, 15.036], [4.985, 3.598, 15.65], [8.306, 3.646, 13.334], [4.998, 3.519, 13.589], [2.609, 4.571, 16.539], [10.498, 2.332, 17.743], [1.828, 8.526, 11.244]]}, "structure_after_r2SCAN": {"cell_angstrom": [10.5, 10.5, 29.0], "elements": "Si Si O O Si O Si O O O O O Si O O O Si O O O O Si O O Si O O O O O Si O O O O O O Si O O Si O O O Si O O O O O O Si O Si O O O Si O Si Si O Si Si Si Si Si O Si O Si O O O O Hf O Hf O O Hf O O Hf Hf Hf O Hf Hf O Hf O O O O O O O O Hf Hf O O O Hf Hf O Hf O O O O O Hf O O Hf Hf O O O Hf O O O O O Hf O O O Hf Hf O O O O Hf Hf Hf O O O O O O Ca O Ca Sc O O Ca Ca Ca O Ca Sc O O O", "tags": "11101100101010010100111100111001100011101110011100100000011110100000011022212222111112112111122221212221221222112112221111211121112221221121212111111111111111111", "positions_angstrom": [[0.538, 7.436, 11.255], [0.64, 4.418, 11.692], [9.802, 7.636, 10.11], [8.092, 8.083, 7.954], [0.121, 2.521, 9.231], [10.256, 4.611, 12.983], [3.524, 4.917, 7.98], [3.116, 3.634, 7.035], [2.757, 1.325, 10.588], [4.098, 6.416, 5.488], [7.306, 10.164, 15.331], [0.769, 2.7, 6.059], [2.38, 1.883, 12.07], [2.774, 8.664, 6.458], [2.64, 6.227, 7.621], [7.629, 1.562, 9.937], [5.498, 5.743, 6.12], [1.908, 3.45, 12.144], [1.29, 6.825, 5.532], [4.812, 10.078, 6.052], [4.223, 9.78, 10.912], [4.316, 5.472, 10.697], [7.913, 4.338, 11.32], [7.658, 8.745, 13.119], [6.309, 0.128, 6.246], [5.06, 5.32, 7.626], [7.536, 7.049, 11.248], [4.319, 4.938, 12.211], [3.427, 4.668, 9.58], [6.863, 2.955, 7.689], [2.055, 2.389, 7.015], [5.108, 1.603, 9.494], [3.683, 1.792, 12.995], [10.346, 6.828, 7.873], [1.585, 2.335, 8.573], [8.13, 5.674, 8.967], [1.178, 0.943, 12.66], [8.82, 0.769, 10.687], [9.106, 1.404, 12.169], [6.619, 6.899, 6.064], [10.232, 1.131, 13.377], [10.14, 1.064, 9.789], [9.971, 7.88, 12.421], [3.594, 10.123, 8.487], [2.75, 7.057, 6.227], [0.087, 3.631, 10.385], [5.829, 5.439, 10.154], [8.479, 9.694, 10.883], [6.418, 1.572, 5.487], [9.166, 7.465, 5.632], [8.855, 8.256, 15.462], [3.431, 10.082, 6.881], [10.021, 4.987, 6.122], [7.791, 7.989, 6.347], [2.642, 0.963, 6.517], [6.151, 4.342, 5.513], [6.517, 0.387, 7.831], [3.464, 8.388, 11.462], [4.029, 8.335, 12.963], [3.934, 0.498, 9.827], [8.415, 9.42, 14.423], [9.66, 3.036, 8.042], [7.398, 5.508, 10.448], [9.029, 7.041, 8.793], [10.364, 6.546, 6.262], [6.956, 3.012, 6.056], [6.589, 1.735, 8.716], [8.534, 3.008, 5.66], [9.867, 3.431, 6.467], [10.13, 2.306, 14.418], [8.518, 8.283, 11.732], [7.341, 9.453, 5.794], [5.96, 6.956, 23.209], [8.353, 8.705, 21.202], [3.153, -0.045, 23.156], [3.741, 3.331, 17.56], [5.632, 1.706, 21.398], [9.77, -0.048, 21.687], [5.96, -0.044, 23.209], [3.103, 8.707, 21.199], [10.072, 6.789, 16.45], [5.323, 8.667, 17.506], [2.812, 1.461, 17.933], [1.153, 1.84, 19.072], [8.971, 3.214, 17.747], [7.104, 8.705, 22.786], [2.047, 6.615, 18.484], [6.437, 1.922, 19.288], [4.518, 6.956, 21.682], [2.2, 3.675, 18.974], [1.202, 8.477, 19.076], [2.689, 9.231, 18.014], [0.334, -0.061, 19.461], [5.632, 5.205, 21.397], [3.102, 1.707, 21.2], [0.711, -0.048, 23.212], [3.102, 5.209, 21.2], [7.731, 3.262, 16.106], [8.401, 3.457, 23.161], [6.038, 5.289, 19.23], [1.856, 5.203, 22.787], [5.96, 3.457, 23.211], [0.381, 8.704, 21.399], [10.305, 6.93, 19.682], [7.105, 5.205, 22.787], [1.856, 1.703, 22.787], [6.489, 4.758, 13.854], [7.105, 1.705, 22.787], [0.71, 3.454, 23.215], [3.151, 3.456, 23.155], [5.325, -0.019, 19.514], [10.157, 3.376, 19.6], [8.352, 1.707, 21.203], [6.428, 4.871, 15.803], [5.651, 6.844, 15.458], [3.152, 6.956, 23.158], [9.768, 6.953, 21.687], [4.519, 3.457, 21.683], [7.766, 9.125, 18.093], [7.074, 6.776, 18.373], [8.028, 1.438, 18.226], [0.861, 5.21, 19.192], [0.38, 5.204, 21.4], [5.398, 1.809, 17.61], [3.965, 7.074, 10.661], [5.09, 5.008, 17.5], [0.38, 1.704, 21.402], [7.051, 7.858, 16.572], [10.222, 4.969, 17.496], [7.41, 3.787, 18.978], [0.712, 6.953, 23.212], [1.857, 8.702, 22.786], [9.768, 3.453, 21.688], [6.345, 1.862, 13.679], [8.402, 6.956, 23.162], [8.402, -0.046, 23.16], [4.972, 6.991, 19.698], [6.286, 8.582, 19.277], [4.52, -0.043, 21.684], [4.177, -0.072, 17.534], [5.631, 8.706, 21.396], [0.12, 8.423, 17.444], [8.352, 5.208, 21.202], [4.92, 3.441, 19.596], [1.041, 6.394, 15.369], [8.096, 6.032, 16.164], [9.454, -0.133, 17.397], [1.095, 5.928, 11.201], [5.72, 6.755, 13.112], [6.307, 1.593, 15.677], [4.627, 0.264, 15.655], [9.754, 10.225, 14.052], [3.204, 6.6, 16.546], [4.915, -0.068, 13.452], [1.004, 4.117, 14.869], [5.01, 3.294, 15.5], [8.316, 3.444, 13.252], [5.01, 3.322, 13.464], [2.69, 4.335, 16.313], [10.547, 1.957, 17.453], [1.821, 8.436, 11.23]]}, "run_times": ["melt and quench of 2 cells with the learned potential PET-MAD, 64 runs (161 atoms): 2,062 to 7,058 s each on 4 vCPUs (AMD EPYC, Intel Xeon).", "r²SCAN relaxation, 128 runs (161 atoms): 92 to 856 s each on 16 vCPUs (AMD EPYC, Intel Xeon).", "HSE06 single point, 4 runs (161 atoms): 427 to 442 s each on 16 vCPUs (AMD EPYC)."]}